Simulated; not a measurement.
{"formula": "SrIrIn5", "space_group": "P4/mmm", "property": "Mössbauer parameters", "of": {"nucleus": "193Ir"}, "method": {"name": "r²SCAN", "program": "dft", "known_error": "These runs use's own PAW data, which differ from the ground state's."}, "notes": ["Spin–orbit coupling is left out, which can move the gradients at and beside Ir and In. In our tests it moved some heavy elements' by next to nothing, and Bi's in Bi₂Se₃ by over half."], "caution": "Some of these results are doubtful; see the notes after them.", "structure": {"cell": {"a": 4.728, "c": 7.658}, "sites": [["Sr", "1a", 0, 0, 0], ["Ir", "1b", 0, 0, 0.5], ["In", "1c", 0.5, 0.5, 0], ["In", "4i", 0, 0.5, 0.3078]], "relaxed_in": "r²SCAN", "starting_structure": "a calculated one from the Alexandria database"}, "values": {"sites": {"Ir": {"isomer_shift_mm_per_s": -0.61, "quadrupole_splitting_mm_per_s": 0.06}}}, "ground_state": {"method": "r²SCAN", "program": "dft", "energy_above_hull_meV_per_atom": 28, "magnetic_order": "none"}, "notes_on_the_results": {"notes": ["The parameters are for atoms at rest. Velocities are for the γ ray of 73 keV. The splitting has the sign of eQVzz, for the ground level's tabulated quadrupole moment Q of +751 mb (Stone, IAEA, INDC(NDS)-0833, 2021).", "At Ir, a coarser mesh of k-points changes the quadrupole splitting by 0.03 mm/s.", "So its gradient, in 10²¹ V/m², isn't given as a value: Vzz = +0.42 along c and η = 0.", "By Löwdin's projections in the DFT code, Ir's d orbitals hold 8.23 electrons, and dxy + dx²−y² − (dxz + dyz)/2 − dz² is −0.04, with z along the axis of Vzz. These counts move charge from anions to cations, so they compare only between sites with like neighbours, and to about 0.03 electron. A positive imbalance makes Vzz more positive, but uneven p orbitals, which aren't counted, often outweigh it.", "The isomer shift is against Ir metal, from the density at the nucleus by a straight line that is fitted to the measured shifts of 7 sites. So few sites make the known error itself unsure, and five of them are complex ions, which we calculated in salts of our own choice."]}, "run_times": {"this_property": ["r²SCAN single point with electric field gradients (7 atoms, 2,268 k-points): 42 s on 4 vCPUs (Intel Xeon).", "r²SCAN single point with electric field gradients on a coarser k-mesh as a check (7 atoms, 1,210 k-points): 16 s on 4 vCPUs (Intel Xeon).", "r²SCAN single point (7 atoms, 512 k-points): 16 s on 4 vCPUs (AMD EPYC).", "Together these used 4.9 vCPU-minutes."]}}